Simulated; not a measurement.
{"property": "adsorption energy", "adsorbate": "SiH(NMe2)3", "adsorbate_name": "tris(dimethylamino)silane", "adsorbate_formula": "C6H19N3Si", "surface": "bare NiSi(010), in the setting Pnma, whose b is the shortest axis", "series": ["Adsorption of the dimethylaminosilanes on bare NiSi(010), in the setting Pnma, whose b is the shortest axis, changing the number of amino groups", "Adsorption of SiH(NMe2)3 on bare silicides and aluminides, changing the compound"], "definition": "The energy of the slab with one adsorbate, less those of the relaxed clean slab and the free adsorbate, so that a negative one means binding. It has no zero-point, thermal or spin–orbit term.", "method": "Plane-wave PAW DFT, with a dipole correction and Gaussian smearing of 0.2 eV, extrapolated to none. r²SCAN+rVV10 relaxed the slabs at a cutoff of 570 eV with a shifted 2×2 mesh, and their energies are single points with a shifted 3×3 mesh. rev-vdW-DF2 and vdW-DF2 each relaxed the lowest structure and its references again, with no search of its own (so a looser form may be lower in it) and with the slab scaled to its own lattice, at 510 eV (570 for vdW-DF2). The free adsorbate is in a box, at Γ with 0.01 eV of smearing, relaxed from a conformer that the learned potential OrbMol chose. The DFT code's cutoffs are the middle of a smooth edge, and its single points have its search for lower electronic states. The slab's runs have no spin.", "slab": "The slab was cut from the bulk crystal, with 5 atomic layers. The lowest 2 are held at the bulk's places. Its cell has 40 Ni and 40 Si, and one adsorbate on one side, which is 0.89 per nm².", "search": "The learned potential PET-MAD with D3 and another learned potential proposed poses from 240 starts and 48 further moves. DFT took a few steps in 13 trials, and went on to relax 7. The search was for the whole molecule, and didn't look for its reactions, whose products may lie much lower. Starts were put in contact, so a barrier may lie between the gas and a structure here.", "known_errors": "This sort of face wasn't checked against measurements. On others r²SCAN+rVV10 mostly bound small adsorbates too strongly, with mean errors of 23% for atoms, radicals and CO on bare metals, 31% for other molecules there and 41% on bare conducting compounds. Against the RPA on its own structures, on Cu, Ru, Mo and TiN, r²SCAN+rVV10 bound molecules more strongly by 0.42 eV on average (44%, in 38 cases), and atoms and radicals by 0.45 eV (12%, in 17). rev-vdW-DF2 did so by 21% and 13%. In 70 random cases, two searches that were at least as thorough as this one differed by over 0.05 eV in five (by up to 1.2 eV, or about 50%), and in a sixth only one of them found a minimum with the molecule whole. So a lower structure is missed in a few per cent or more. In 25 cases, 1.3 to 2 times the area moved the energy by 0.02 eV on average (1%), and 0.19 at most. On ten metallic faces two more held layers moved CO's and O's energies by 0.06 eV on average (2%), and by 0.13 at most.", "notes": ["This five-layer slab takes a (1×2) distortion of up to 0.5 Å, which is calculated and not a measured one, and an adsorbate can change it.", "The energies here count from a higher, metastable form."], "doubts": ["Some of these results are doubtful; see the notes after them."], "adsorption_energy_eV": {"r²SCAN+rVV10": -1.95, "rev-vdW-DF2": -1.61, "vdW-DF2": -0.71}, "agreement": "The 3 functionals agree on the sign. They span 1.24 eV, or 64% of r²SCAN+rVV10's value.", "lower_product_from_another_start": {"about": "So in r²SCAN+rVV10 the whole adsorbate is at best metastable. The barrier to this wasn't calculated and may be high, and other products may lie lower.", "binding": "It is split into C6H18N3Si (bonded to the surface's Si) and H (bonded to the surface's Ni). Within the adsorbate 1 Si–H bond opened. Within the slab 4 Ni–Si bonds opened.", "energy_from_the_same_zero_eV": {"r²SCAN+rVV10": -2.07, "rev-vdW-DF2": -1.81, "vdW-DF2": -0.65}}, "log10_of_the_desorption_rate_per_s": {"about": "Only an estimate, which takes the binding energy for the barrier. Its prefactor of 1e16 per second is assumed, and could be off by two or three powers of ten. Each 0.1 eV of error in the energy is about another, and r²SCAN+rVV10 mostly binds too strongly, so the true rate is probably higher, and may lie outside the range. A reaction may come first.", "150 °C": {"r²SCAN+rVV10": -7, "range_over_the_functionals": [-7, 8]}, "300 °C": {"r²SCAN+rVV10": -1, "range_over_the_functionals": [-1, 10]}}, "in_r²SCAN+rVV10": {"geometry": {"about": "A bond here is a distance within 0.4 Å of the sum of two covalent radii, or 0.3 Å with H.", "binding": "Its Si is bonded to 1 Ni of the surface; 1 of its H is bonded to 1 Ni of the surface; 1 of its N is bonded to 1 Si of the surface.", "bonds_to_the_surface": {"adsorbate Si (which had bonds to 1 H and 3 N) to surface Ni": {"ang": [2.29], "bond_index_ICOBI": [0.34]}, "adsorbate H (which had bonds to 1 Si) to surface Ni": {"ang": [1.52], "bond_index_ICOBI": [0.27]}, "adsorbate N (which had bonds to 2 C and 1 Si) to surface Si": {"ang": [1.92], "bond_index_ICOBI": [0.59]}}, "height_of_its_lowest_N_over_the_outermost_Ni_and_Si_ang": 2.02, "its_most_changed_bonds_free_and_adsorbed_ang": {"Si–H": [[1.49, 1.741]], "Si–N": [[1.718, 1.951], [1.713, 1.725], [1.716, 1.711]], "C–N": [[1.447, 1.486], [1.449, 1.481], [1.445, 1.452], [1.446, 1.45]]}, "angles_free_and_adsorbed_deg": {"at its bonded N": [[112.7, 121.9, 122.7], [108.2, 112.7, 117.3]]}, "largest_move_in_the_slab_but_for_H_ang": {"Ni": 0.4}, "shortest_distance_to_its_periodic_images_ang": 3.88}, "parts_of_the_energy_eV": {"straining_the_slab": 0.31, "straining_the_adsorbate": 1.89, "between_its_periodic_images_without_the_slab": -0.02, "joining_the_two_in_those_shapes": -4.13}, "rVV10's_term_within_the_whole_eV": -0.82, "bader_charges_e": {"net_on_the_adsorbate's_atoms": -0.17, "at_its_closest_bonds_before_and_after": {"adsorbate Si (which had bonds to 1 H and 3 N)": [3.12, 2.68], "adsorbate H (which had bonds to 1 Si)": [-0.72, -0.4], "surface Ni": [-0.53, -0.46], "adsorbate N (which had bonds to 2 C and 1 Si)": [-1.53, -1.6]}}, "dipole_of_the_free_adsorbate_debye": 0.69, "work_function_clean_and_covered_eV": [4.81, 3.35], "d_band_centre_of_the_clean_site_from_the_fermi_level_eV": {"Ni": -1.97}, "other_relaxed_structures": [{"binding": "Its Si is bonded to 2 Ni of the surface; 1 of its H is bonded to 1 Ni of the surface; 1 of its N is bonded to 1 Si of the surface; 1 of its N is bonded to 1 Ni of the surface.", "closest_bonds": ["adsorbate Si (which had bonds to 1 H and 3 N) to surface Ni, 2.29 Å", "adsorbate H (which had bonds to 1 Si) to surface Ni, 1.51 Å"], "energy_from_the_same_zero_eV": -1.92}, {"binding": "1 of its N is bonded to 1 Si of the surface; 1 of its N is bonded to 1 Ni of the surface.", "closest_bonds": ["adsorbate N (which had bonds to 2 C and 1 Si) to surface Si, 2.00 Å", "adsorbate N (which had bonds to 2 C and 1 Si) to surface Ni, 2.15 Å"], "energy_from_the_same_zero_eV": -1.85}], "structure": {"about": "In Å, from the slab's nearest atom, with z along the outward normal.", "cell_ang": [[10.179, 0.0, 0.0], [0.0, 11.095, 0.0], [0.0, 0.0, 28.0]], "adsorbate": ["Si 0.56 0.64 2.13", "H -0.77 -0.13 1.30", "C -1.59 2.36 2.52", "N -0.57 1.52 3.09", "C -0.57 1.56 4.54", "H -2.59 2.06 2.86", "H -1.58 2.28 1.43", "H -1.45 3.42 2.77", "H 0.02 0.75 4.96", "H -1.60 1.44 4.91", "H -0.20 2.51 4.94", "C 1.57 3.33 2.13", "N 1.91 1.97 1.66", "C 3.32 1.68 2.06", "H 0.59 3.63 1.74", "H 2.32 4.04 1.76", "H 1.54 3.35 3.22", "H 3.99 2.28 1.44", "H 3.54 0.63 1.90", "H 3.46 1.95 3.10", "C 2.22 -0.21 4.23", "N 1.35 -0.51 3.11", "C 1.13 -1.94 2.98", "H 2.26 0.86 4.43", "H 3.25 -0.56 4.05", "H 1.86 -0.70 5.14", "H 0.72 -2.35 3.92", "H 0.42 -2.16 2.18", "H 2.06 -2.47 2.75"], "nearest_atoms_of_the_slab": ["Ni 0.00 0.00 0.00", "Si 1.60 1.60 -0.20", "Ni -2.53 -0.61 -0.44", "Si -0.92 4.39 -0.36", "Si -0.80 -2.19 -0.45", "Si -3.44 1.55 -0.47", "Ni 2.50 5.79 -0.36", "Ni 5.03 0.15 -0.38", "Si 4.21 4.38 -0.38", "Ni 2.51 -0.61 -0.46", "Si 1.81 -3.09 -0.39", "Si -1.39 0.97 -1.71", "Ni 5.14 2.68 -1.73", "Ni -2.47 3.24 -1.73", "Si 3.50 1.06 -1.74", "Ni 0.08 2.71 -1.66", "Ni 2.59 3.26 -1.69", "Ni -0.01 -4.52 -0.44", "Si 4.32 -2.07 -0.37", "Si 0.88 -0.80 -1.99", "Si 1.00 4.92 -1.78"]}}, "as_the_other_functionals_relaxed_it": {"rev-vdW-DF2": {"lattice_longer_by_percent": 0.9, "binding": "Its Si is bonded to 1 Ni of the surface; 1 of its H is bonded to 1 Ni of the surface; 1 of its N is bonded to 1 Si of the surface. Within the slab 4 Ni–Si bonds formed.", "bond_from_its_Si_to_Ni_ang": 2.31, "clean_slab's_largest_move_from_r²SCAN+rVV10's_scaled_one_ang": 0.5}, "vdW-DF2": {"lattice_longer_by_percent": 4.0, "binding": "Its H is near enough to the surface's Ni for a long or partial bond.", "distance_from_its_H_to_Ni_ang": 1.9, "clean_slab's_largest_move_from_r²SCAN+rVV10's_scaled_one_ang": 0.5}}, "orbital_levels_from_the_vacuum_eV": {"about": "An empty level within 1.2 eV of the vacuum is left out.", "r²SCAN+rVV10": {"free_adsorbate": {"highest_filled": -4.91}}}, "notes_on_the_results": {"doubts": ["In rev-vdW-DF2 an atom of the slab far from the adsorbate moved by 0.4 Å, so that value may depend on the size of the cell, and compare two forms of the slab."]}, "runs_below": "They are those on the slab with its adsorbate, and any that ran out of memory. The references' had like inputs, and are left out with their warnings. The first steps were stopped after six on purpose, which the DFT code can call a failure.", "run_times": ["relaxations with a learned potential, and not DFT (109 atoms): 30 s on one shared H100.", "search for poses with the learned potential PET-MAD-S 1.6.0 and D3 (109 atoms): 1,176 s on 16 vCPUs (Intel Xeon).", "r²SCAN+rVV10 first steps from several poses in the DFT code, 4 runs (109 atoms): 421 to 718 s each on 8 vCPUs (AMD EPYC).", "r²SCAN+rVV10 relaxation, 7 runs (109 atoms): 267 to 1,521 s each on 8 vCPUs (AMD EPYC, Intel Xeon).", "run in the DFT code that needed more memory: 411 s on 8 vCPUs (AMD EPYC).", "r²SCAN+rVV10 single point (109 atoms): 771 s on 16 vCPUs (Intel Xeon).", "r²SCAN+rVV10 single point, 3 runs (109 atoms): 325 to 392 s each on 8 vCPUs (AMD EPYC).", "rev-vdW-DF2 relaxation, 2 runs (109 atoms): 713 to 732 s each on 8 vCPUs (Intel Xeon).", "rev-vdW-DF2 single point, 2 runs (109 atoms): 88 to 133 s each on 8 vCPUs (AMD EPYC).", "vdW-DF2 relaxation, 2 runs (109 atoms): 1,483 to 1,557 s each on 8 vCPUs (AMD EPYC, Intel Xeon).", "vdW-DF2 single point, 2 runs (109 atoms): 161 to 178 s each on 8 vCPUs (Intel Xeon)."]}